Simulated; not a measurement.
{"formula": "C16H16CuN2O10", "space_group": "P-1", "property": "band gap", "method": {"name": "HSE06, without phonons or spin–orbit coupling", "program": "dft", "known_error": "In our tests on nine magnetic oxides of copper, HSE06's gap was always wider than the measured one, by 1.4 eV on average."}, "notes": ["The least direct gap is taken within one spin.", "HSE06's band edges were sought on its k-mesh, at points where the ground state's bands lie at or near their edges, and where its own levels pointed to a narrower gap. So a place that symmetry doesn't fix is usually taken from those bands, and is only rough.", "Excitations within a partly filled d shell can absorb light far below this gap.", "Coordinates of k are in the reciprocal axes of the conventional cell.", "The remaining notes are on the crystal's structure and ground state.", "r²SCAN+rVV10 can choose the wrong magnetic order, or give one to a crystal that really has none."], "caution": "The crystal's structure or ground state is in some doubt; see the notes after the results.", "values": {"band_gap_eV": 2.77, "gap_type": "between opposite spins", "valence_top_at": "zone-boundary point k = (0, 0.5, −0.5)", "conduction_bottom_at": "zone-boundary point k = (0.5, 0, 0)", "least_direct_gap_eV": 2.95, "least_direct_gap_at": "near k = (−0.33, 0.33, 0.33)", "sizes_of_the_largest_moments_within_atomic_spheres_μB": {"Cu": 0.77}}, "structure": {"cell": {"a": 5.086, "b": 7.134, "c": 11.856, "alpha": 94.19, "beta": 92.04, "gamma": 100.44}, "sites": [["N", "2i", 0.0349, 0.723, 0.5391], ["H", "2i", 0.0084, 0.5398, 0.9063], ["H", "2i", 0.2491, 0.6988, 0.8375], ["H", "2i", 0.3507, 0.5217, 0.919], ["H", "2i", 0.3262, 0.9683, 0.416], ["H", "2i", 0.427, 0.7953, 0.033], ["H", "2i", 0.4217, 0.4227, 0.5807], ["H", "2i", 0.431, 0.157, 0.273], ["H", "2i", 0.4557, 0.6523, 0.2266], ["Cu", "1a", 0, 0, 0], ["C", "2i", 0.0375, 0.2329, 0.5725], ["C", "2i", 0.0722, 0.9425, 0.2648], ["C", "2i", 0.1379, 0.8981, 0.3737], ["C", "2i", 0.1774, 0.1496, 0.7924], ["C", "2i", 0.212, 0.6213, 0.9134], ["C", "2i", 0.2595, 0.0863, 0.217], ["C", "2i", 0.2864, 0.3214, 0.6248], ["C", "2i", 0.3541, 0.2801, 0.7317], ["O", "2i", 0.134, 0.3786, 0.4087], ["O", "2i", 0.2373, 0.7485, 0.0134], ["O", "2i", 0.246, 0.1168, 0.8932], ["O", "2i", 0.263, 0.7896, 0.5795], ["O", "2i", 0.2464, 0.1388, 0.1197]], "relaxed_in": "r²SCAN+rVV10", "starting_structure": "a measured one from the Crystallography Open Database"}, "ground_state": {"method": "r²SCAN+rVV10", "program": "dft", "energy_above_hull_meV_per_atom": 378, "band_gap_eV": 1.42, "magnetic_order": "ferromagnetic", "kind_of_order_is_decided_in_this_method": false}, "notes_on_the_results": {"notes": ["The valence top is in the minority spin, and the conduction bottom in the other.", "The remaining notes are on the crystal's structure and ground state.", "Its volume ends 8% smaller than in the measured structure from which it began. The calculation leaves out thermal and zero-point expansion.", "The magnetic order is undecided, since the lowest states are too close to rank with confidence."]}, "run_times": {"this_property": ["HSE06 single point with band energies (45 atoms, 18 k-points, bands at 6 k-points, spin-polarised): 48 s on 16 vCPUs (AMD EPYC)."]}}